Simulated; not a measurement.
{"formula": "Y2RhSi2", "space_group": "C2/m", "property": "magnetic ordering temperature, exchange couplings and magnons", "method": {"name": "r²SCAN linear response, with a classical Monte Carlo", "program": "The DFT code and UppASD 6.0.2"}, "notes": ["The spins are turned slightly, with all the electrons free to relax, and the energy is mapped on E = −Σ J e·e over pairs of unit vectors, so a positive J favours parallel spins.", "The Curie–Weiss temperature is much rougher than an ordering temperature, and can have the wrong sign where couplings compete.", "A coupling's neighbours are the number of such pairs that an atom of its first site has, on average.", "An element's sites are numbered as they come in the structure.", "The remaining notes are on the crystal's structure and ground state.", "r²SCAN can give a metal moments that are too large, or that the real one lacks, and can choose the wrong order."], "caution": "Some of these results are doubtful; see the notes after them.", "structure": {"cell": {"a": 10.628, "b": 4.199, "c": 10.064, "beta": 119.04}, "sites": [["Y", "4i", 0.0031, 0, 0.1776], ["Y", "4i", 0.1861, 0, 0.6043], ["Rh", "4i", 0.2714, 0, 0.1205], ["Si", "4i", 0.3576, 0, 0.9352], ["Si", "4i", 0.4943, 0, 0.6231]], "relaxed_in": "r²SCAN", "starting_structure": "a calculated one from the Materials Project"}, "values": {"curie_temperature_K": 169, "mean_field_temperature_K": 253, "curie_weiss_temperature_K": 253, "model_keeps_the_order": true, "magnon_bandwidth_meV": 329, "spin_wave_stiffness_meV_Å2": 739, "exchange_stiffness_pJ_per_m": 1.8, "mean_spins_with_what_they_induce_μB": {"Y2": 0.58}, "chief_couplings": [{"pair": "Y2–Y2", "distance_Å": 3.46, "neighbours": 1, "J_meV": 3.7}, {"pair": "Y2–Y2", "distance_Å": 3.66, "neighbours": 2, "J_meV": 19.1}, {"pair": "Y2–Y2", "distance_Å": 4.2, "neighbours": 2, "J_meV": 4.5}, {"pair": "Y2–Y2", "distance_Å": 5.44, "neighbours": 2, "J_meV": 0.6}, {"pair": "Y2–Y2", "distance_Å": 5.71, "neighbours": 4, "J_meV": 1.4}, {"pair": "Y2–Y2", "distance_Å": 6.98, "neighbours": 2, "J_meV": -1.2}, {"pair": "Y2–Y2", "distance_Å": 7.51, "neighbours": 1, "J_meV": 1.7}, {"pair": "Y2–Y2", "distance_Å": 9.06, "neighbours": 4, "J_meV": 0.7}]}, "ground_state": {"method": "r²SCAN", "program": "dft", "energy_above_hull_meV_per_atom": 0, "magnetic_order": "ferromagnetic"}, "notes_on_the_results": {"notes": ["No d or f shell in it has a moment of over 0.25 μB, so the model takes the atoms with the largest moments for its spins. Such moments needn't act as rigid spins, so its temperatures may be far off.", "In this calculation it is a metal. The moment on Y1 (0.13 μB) counts as induced, and not as a spin. Induced moments are by Hirshfeld's partitioning.", "All of one atom's couplings add up to: Y2 +65.5 meV. The model fades them out between 12 and 24 Å, and each sum is of the faded ones, though the chief couplings are given whole.", "In the model this order is stable against every small turn, so no spiral, canting or other order lies lower.", "Moments this small change their size as they turn, which the model leaves out, so the temperatures may be wrong by a factor of two or more.", "The magnons are from linear spin-wave theory without anisotropy. Their stiffness is the geometric mean of three principal values that run from 550 to 1200 meV Å². The higher magnons would be broadened by the electrons' spin flips. The model holds these small moments at a fixed size, so its magnons may be far off.", "The response is on a k-mesh of 540 points, with a smearing of 0.1 eV.", "A metal's distant couplings converge slowly. In our test on 142 metals of up to 16 atoms, by the force theorem, a k-mesh 1.5 times as fine, with the couplings faded out by 36 Å, changed the mean-field temperature by a median 1%. It changed those stiffnesses and magnon speeds that we would give as values by a median 3%, and one in ten by over 14%, and it reversed the order's stability against small turns in 9 of the metals."]}, "run_times": {"this_property": ["r²SCAN single point (10 atoms, 80 k-points, spin-polarised, light settings): 13 s on 4 vCPUs (AMD EPYC).", "r²SCAN single point with exchange couplings (10 atoms, 540 k-points, spin-polarised): 10 min on 16 vCPUs (Intel Xeon).", "UppASD, classical Heisenberg Monte Carlo temperature scan with the model's ground state and spin waves (2 spins and 593 couplings per cell, supercells of some thousands of spins): 5.2 min on 2 vCPUs (AMD EPYC).", "Together these used 3.0 vCPU-hours."]}}